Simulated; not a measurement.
{"formula": "TiCo3Al2", "space_group": "Cmmm", "property": "electric field gradients and quadrupole couplings", "method": {"name": "r²SCAN", "program": "dft", "known_error": "In our tests on 74 crystals, none a known magnet or with a U, 83 quadrupole couplings lay typically 10% from the measured ones, but small ones can be far off, and in four salts with nearly degenerate d orbitals Fe's Mössbauer splittings were mostly 1.6 to 3 times too large."}, "notes": ["The gradients are for atoms at rest. Vzz is the tensor's principal value of largest size. A coupling is the size of eQVzz/h, for the isotope's tabulated quadrupole moment Q (Stone, IAEA, INDC(NDS)-0833, 2021). A site's number counts its element's sites in the structure's order.", "The gradients are those of the magnetic state, whose order, uneven filling of the orbitals or slight distortion can give a site a gradient or an asymmetry that the structure's symmetry forbids. Where it makes a site's atoms differ, the largest is given. An NQR line leaves out the hyperfine field of that order, which would split it.", "The remaining notes are on the crystal's structure and ground state.", "r²SCAN puts the magnetic metals Cr, Fe and Co too low in energy beside many of their compounds, so one that has been made can seem unstable, most of all where that element is among its competing phases.", "r²SCAN can give a metal moments that are too large, or that the real one lacks, and can choose the wrong order."], "caution": "Some of these results are doubtful; see the notes after them.", "structure": {"cell": {"a": 4.127, "b": 12.394, "c": 5.651}, "sites": [["Ti", "4i", 0, 0.1622, 0], ["Co", "4k", 0, 0, 0.2543], ["Co", "8n", 0, 0.3325, 0.2497], ["Al", "2b", 0.5, 0, 0], ["Al", "2c", 0.5, 0, 0.5], ["Al", "4j", 0, 0.1674, 0.5]], "relaxed_in": "r²SCAN", "starting_structure": "a calculated one from the Alexandria database"}, "values": {"sites": {"Ti": {"Vzz_1e21_V_per_m2": 0.68, "asymmetry": 0.17, "isotope": "49Ti", "quadrupole_coupling_size_MHz": 4.06, "highest_NQR_line_MHz": 0.868}, "Co1": {"Vzz_1e21_V_per_m2": 2.12, "asymmetry": 0.11, "isotope": "59Co", "quadrupole_coupling_size_MHz": 21.5, "highest_NQR_line_MHz": 4.61}, "Co2": {"Vzz_1e21_V_per_m2": -1.35, "asymmetry": 0.69, "isotope": "59Co", "quadrupole_coupling_size_MHz": 13.7, "highest_NQR_line_MHz": 2.8}, "Al1": {"Vzz_1e21_V_per_m2": 1.23, "asymmetry": 0.12, "Vzz_axis": "along c", "isotope": "27Al", "quadrupole_coupling_size_MHz": 4.36, "highest_NQR_line_MHz": 1.3}, "Al2": {"Vzz_1e21_V_per_m2": -0.35, "asymmetry": 0.36, "Vzz_axis": "along a", "isotope": "27Al", "quadrupole_coupling_size_MHz": 1.26, "highest_NQR_line_MHz": 0.368}, "Al3": {"Vzz_1e21_V_per_m2": -1.24, "asymmetry": 0.2, "Vzz_axis": "along c", "isotope": "27Al", "quadrupole_coupling_size_MHz": 4.38, "highest_NQR_line_MHz": 1.3}}}, "ground_state": {"method": "r²SCAN", "program": "dft", "energy_above_hull_meV_per_atom": 45, "magnetic_order": "antiferromagnetic"}, "notes_on_the_results": {"notes": ["By Löwdin's projections, Al1's p orbital along the axis of Vzz holds 0.78 electrons, and the two across it 0.94 each on average; Al2's p orbital along the axis of Vzz holds 0.83 electrons, and the two across it 0.82 each on average; Al3's p orbital along the axis of Vzz holds 0.97 electrons, and the two across it 0.82 each on average. These counts move charge from anions to cations, so they compare only between sites with like neighbours, and to about 0.03 electron. In our tests an imbalance of under 0.2 electron followed the gradient poorly.", "At Ti, Co1 and Co2, a coarser mesh of k-points may change the gradient by up to a quarter, or by 0.04 × 10²¹ V/m² where it is small."]}, "run_times": {"this_property": ["r²SCAN single point with electric field gradients, 2 runs (12 atoms, spin-polarised): 32 s (576 k-points) and 59 s (1,344 k-points) on 16 vCPUs (AMD EPYC).", "r²SCAN single point (12 atoms, 576 k-points, spin-polarised): 52 s on 16 vCPUs (AMD EPYC).", "Together these used 38 vCPU-minutes."]}}